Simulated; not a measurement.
{"property": "hyperfine couplings of a paramagnetic defect, as ESR and ENDOR would see them", "host": "crystalline InGaZnO₄, with Ga and Zn ordered in rows", "formula": "InGaZnO4", "defect": "S on a site of O", "symbol": "S_O", "charge": 1, "spin_S": "1/2", "lies_on": "site 3 of O's 4 kinds (2 Ga and 2 Zn at a mean 2.03 Å in the crystal)", "method": "Every coupling is calculated by DFT, and not measured, in the plane-wave PAW program VASP 6.6.1 (a patched build), with the tensors as in Szász, Hornos, Marsman and Gali (Phys. Rev. B 88, 075202). Each is under its method's name: the screened hybrid HSE06; DD-PBE0, an unscreened hybrid with a share of 1/ε∞ = 0.247 of exact exchange (with ε∞ from r²SCAN in our DFT code); the meta-GGA r²SCAN; or the GGA PBEsol. With less exact exchange a trapped carrier tends to spread further. The cell has 168 sites, on r²SCAN's lattice from our DFT code, with the Γ point alone, a cutoff of 405 eV and the PAW files Ga_d_GW, In_d, O, S_GW and Zn_GW. The starting structure and the spin came from an earlier search over sites, shapes and spins, in r²SCAN and HSE06 in our DFT code. HSE06 relaxed it at that spin, aiming at forces under 0.05 eV/Å. Each method was then made self-consistent at that one structure and spin, from HSE06's orbitals. The contact term includes VASP's perturbative term for the core's polarisation at O, which VASP finds with a GGA's potential in every method. It leaves out the frozen core's polarisation at Ga, In, S and Zn. The calculation is scalar-relativistic, with no spin–orbit coupling, and so has no g shift and no orbital term. It has no vibrations either. Nuclear spins, moments and abundances are from EasySpin's table, after Stone (IAEA INDC(NDS)-0658 and 0650). For Zn the quadrupole moment is from Stone's later table (INDC(NDS)-0833).", "lab_check": "For nuclei other than transition-metal guests' own, the method passed its check against 73 measured couplings of 45 centres: HSE06's median error in a coupling's size was 7%, with 65 within 30%. DD-PBE0's was 7%, r²SCAN's 10% and PBEsol's 19%. HSE06's median error in 16 measured quadrupole couplings' sizes was 8%, and 58 of 71 centres had the point group of their source's model. Signs weren't checked, and many of the measured values were read from abstracts or from others' tables. Another 8 measured centres have no finished calculation.", "known_error": "In tests in HSE06 on a few centres, the largest coupling of the atom with the most spin changed by up to 7% in a cell twice as large (5 centres, in SiC, AlN, Si₃N₄ and HfO₂), by up to 3% with a higher cutoff and finer grids (9 centres), and by under 1% when relaxed further (10). In the first two of those tests, weaker couplings changed by up to 11% and 6%. All of those were at the Γ point. For five more centres in smaller cells of InGaZnO₄, In₂O₃ and ZnO, three of them at a mean-value point, the higher cutoff and finer grids changed none by over 4%. In narrower gaps the spin reaches further, and the errors are larger: for Se⁺ in Si, in PBEsol, 512 sites on a mesh changed the nearest Si's coupling by about 20%, and a weaker one by over a factor of two. Each PAW file was tested on a few small radicals or free ions, against all-electron X2C in PySCF in the same functional, with the coupling's operator by our own code. Each isotope below has VASP's error in a for the worst test with s-like spin, and for the worst with pure p or d spin, whose a comes from polarisation alone, where there was such a test. Those errors are percentages of the all-electron HSE06 value, and a positive one lies on the side away from zero. With p or d spin, much of r²SCAN's and PBEsol's difference from HSE06 in a is this error in the core's treatment, so b and the atoms' spins compare the functionals more fairly. The field gradients weren't tested in that way. Quadrupole couplings of B, Zn, Ga, Ge and In may be somewhat off. Searching 47 defects again, with three times the random moves, found a state that was over 0.1 eV lower at 5 of their 154 stable charges (3%), all in oxides.", "definitions": "Couplings are for H = S·A·I, with the state's whole spin S, and include the sign of the isotope's magnetic moment. The isotropic part a is the contact term. The axial part b is half of the dipolar principal value of largest size, so an axial tensor has a + 2b along its axis and a − b across it. At g = 2, 28.0 MHz splits a line by 1 mT. Vzz is the electric field gradient's principal value of largest size, and η is |Vxx − Vyy|/|Vzz|. In the methods other than HSE06, b and Vzz are from the principal values whose axes lie nearest to HSE06's. An atom's spin is the net spin, in electrons, of all the space that is nearer to it than to any other atom, so a vacancy's is shared among its neighbours. The parts by angular momentum are those within its PAW sphere, which misses much of a diffuse orbital and can take in some of a neighbour's. Places are in Å from the defect's middle. They and the axes are in the Cartesian frame of the primitive cell below. A small v is a vacancy.", "notes": ["In the search this charge was never the lowest, at any Fermi level in the gap, so it would be seen only out of equilibrium, as after light or irradiation.", "The a of Zn is rough here, as it leaves out the core's polarisation. VASP's term for that is 11% of it in r²SCAN and 21% of it in PBEsol."], "structure_in_HSE06": {"in_words": "One S lies on a 4-fold site of O, with 2 Ga at 2.25 Å, 2 Zn at 2.27 to 2.46 Å and 2 O at 2.78 to 2.79 Å.", "atoms_as_element_x_y_z_spin": ["S 0.00 0.00 0.00 0.57", "Ga -1.96 1.06 -0.35 -0.01", "Ga -0.07 -2.23 -0.35 -0.01", "Zn 1.93 1.12 -0.41 0.01", "Zn -0.01 0.00 2.46 0.04", "O -0.10 -1.94 1.99 0.09", "O -1.73 0.90 1.99 0.09", "O 1.71 0.99 2.14 0.04", "O 1.57 0.91 -2.31 0.07", "O -0.07 -1.97 -2.22 0.03", "O -1.74 0.94 -2.22 0.03"]}, "spin_on_all_atoms_by_element": {"HSE06": {"Ga": -0.01, "In": 0.0, "O": 0.4, "S": 0.57, "Zn": 0.05}, "DD-PBE0": {"Ga": -0.01, "In": 0.0, "O": 0.39, "S": 0.57, "Zn": 0.05}, "r²SCAN": {"Ga": -0.01, "In": 0.0, "O": 0.46, "S": 0.48, "Zn": 0.08}, "PBEsol": {"Ga": 0.0, "In": 0.0, "O": 0.49, "S": 0.42, "Zn": 0.09}}, "isotopes": {"³³S": {"I": "3/2", "γ/2π_MHz/T": 3.272, "Q_barn": -0.0678, "natural_abundance_percent": 0.76, "tests_on_radicals": {"with s-like spin": {"all_electron_a_in_HSE06_MHz": 230, "VASP's_error_percent": {"HSE06": 1, "r²SCAN": -3, "PBEsol": 3}}, "with pure p spin": {"all_electron_a_in_HSE06_MHz": 34.3, "VASP's_error_percent": {"HSE06": -1, "r²SCAN": -18, "PBEsol": 18}}, "VASP's_error_in_b_in_HSE06_percent": 0}}, "¹⁷O": {"I": "5/2", "γ/2π_MHz/T": -5.774, "Q_barn": -0.0256, "natural_abundance_percent": 0.038, "tests_on_radicals": {"with s-like spin": {"all_electron_a_in_HSE06_MHz": -275, "VASP's_error_percent": {"HSE06": 3, "r²SCAN": 15, "PBEsol": 6}}, "with pure p spin": {"all_electron_a_in_HSE06_MHz": -58.8, "VASP's_error_percent": {"HSE06": 5, "r²SCAN": 69, "PBEsol": 19}}, "VASP's_error_in_b_in_HSE06_percent": 2}}, "⁶⁷Zn": {"I": "5/2", "γ/2π_MHz/T": 2.669, "Q_barn": 0.122, "natural_abundance_percent": 4.1, "tests_on_radicals": {"with s-like spin": {"all_electron_a_in_HSE06_MHz": 577, "VASP's_error_percent": {"HSE06": -2, "r²SCAN": -1, "PBEsol": 0}}, "VASP's_error_in_b_in_HSE06_percent": 3}}, "⁶⁹Ga": {"I": "3/2", "γ/2π_MHz/T": 10.248, "Q_barn": 0.171, "natural_abundance_percent": 60.108, "tests_on_radicals": {"with s-like spin": {"all_electron_a_in_HSE06_MHz": 1783, "VASP's_error_percent": {"HSE06": -1, "r²SCAN": -3, "PBEsol": 0}}, "with pure p spin": {"all_electron_a_in_HSE06_MHz": -310, "VASP's_error_percent": {"HSE06": 22, "r²SCAN": 31, "PBEsol": 5}}, "VASP's_error_in_b_in_HSE06_percent": -2}}, "¹¹⁵In": {"I": "9/2", "γ/2π_MHz/T": 9.386, "Q_barn": 0.77, "natural_abundance_percent": 95.71, "tests_on_radicals": {"with s-like spin": {"all_electron_a_in_HSE06_MHz": 3007, "VASP's_error_percent": {"HSE06": -3, "r²SCAN": 0, "PBEsol": 1}}, "with pure p spin": {"all_electron_a_in_HSE06_MHz": -489, "VASP's_error_percent": {"HSE06": -3, "r²SCAN": 2, "PBEsol": -2}}, "VASP's_error_in_b_in_HSE06_percent": 0}}}, "about_the_shells": "No symmetry was imposed on the runs. The approximate point group has those of the crystal's operations that keep the nearby atoms within 0.07 Å (0.2 Å in a flexible network, if its bonds match), and the main spins and their couplings within 15%, in HSE06 or on a mesh if one was run. Spins and tensors are averaged over it, since the supercell and its k-point often have less symmetry than the defect. Where they split like nuclei by more than that, the group found is too low. A shell is the nuclei of one element that lie about as far from the defect's middle and whose principal values match within about 5% of the largest, by symmetry or by chance. Its values are their mean, and its place, neighbours and axis are those of one of them. Only the defect's own atoms, those with the most spin and the most strongly coupled are given, and none that lies nearly as close to the defect's image in the next cell. The values are for one frozen structure, whose spin can be gathered on fewer atoms than ESR finds. A real centre that hops or tunnels between like distortions shows their average, and one on another of the host's sites may differ.", "approximate_point_group": "Cs", "shells": [{"nucleus": "³³S", "count": 1, "role": "the defect's own and the one with the most spin in HSE06", "place_Å": "0.00 0.00 0.00", "neighbours": "2 Ga at 2.25 Å and 2 Zn at 2.27 to 2.46 Å", "spin_on_each_atom": {"HSE06": 0.567, "DD-PBE0": 0.57, "r²SCAN": 0.48, "PBEsol": 0.419}, "spin_in_its_sphere_in_HSE06": {"s": 0.015, "p": 0.389, "d": -0.001}, "isotropic_a_MHz": {"HSE06": 31.3, "DD-PBE0": 29.3, "r²SCAN": 52.6, "PBEsol": 25.0}, "axial_b_MHz": {"HSE06": 62.8, "DD-PBE0": 63.1, "r²SCAN": 52.4, "PBEsol": 46.6}, "principal_values_in_HSE06_MHz": [157, -31.8, -31.3], "axis_of_b_in_HSE06": "-0.16 -0.09 0.98", "quadrupole_coupling_eQVzz/h_MHz": {"HSE06": -27.2, "DD-PBE0": -27.4, "r²SCAN": -19.7, "PBEsol": -16.4}, "η_in_HSE06": 0.28}, {"nucleus": "¹⁷O", "count": 2, "place_Å": "-0.10 -1.94 1.99", "from_the_nearest_atom_with_the_most_spin_Å": 2.78, "neighbours": "1 Ga at 1.87 Å and 2 Zn at 1.99 to 2.00 Å", "spin_on_each_atom": {"HSE06": 0.092, "DD-PBE0": 0.092, "r²SCAN": 0.092, "PBEsol": 0.087}, "spin_in_its_sphere_in_HSE06": {"s": 0.004, "p": 0.082}, "isotropic_a_MHz": {"HSE06": -29.3, "DD-PBE0": -29.3, "r²SCAN": -28.8, "PBEsol": -20.5}, "core's_part_of_a_in_HSE06_MHz": 13.1, "axial_b_MHz": {"HSE06": -15.7, "DD-PBE0": -15.7, "r²SCAN": -15.4, "PBEsol": -14.0}, "principal_values_in_HSE06_MHz": [-60.7, -13.7, -13.5], "axis_of_b_in_HSE06": "-0.04 0.87 -0.48", "quadrupole_coupling_eQVzz/h_MHz": {"HSE06": 3.56, "DD-PBE0": 3.57, "r²SCAN": 3.58, "PBEsol": 3.54}, "η_in_HSE06": 0.66}, {"nucleus": "¹⁷O", "count": 1, "place_Å": "1.57 0.91 -2.31", "from_the_nearest_atom_with_the_most_spin_Å": 2.94, "neighbours": "1 Zn at 1.95 Å and 3 In at 2.17 to 2.18 Å", "spin_on_each_atom": {"HSE06": 0.069, "DD-PBE0": 0.069, "r²SCAN": 0.078, "PBEsol": 0.078}, "spin_in_its_sphere_in_HSE06": {"s": 0.003, "p": 0.062}, "isotropic_a_MHz": {"HSE06": -16.5, "DD-PBE0": -16.5, "r²SCAN": -18.5, "PBEsol": -10.8}, "core's_part_of_a_in_HSE06_MHz": 10.2, "axial_b_MHz": {"HSE06": -11.8, "DD-PBE0": -11.7, "r²SCAN": -13.0, "PBEsol": -12.5}, "principal_values_in_HSE06_MHz": [-40.1, -4.71, -4.68], "axis_of_b_in_HSE06": "-0.50 -0.29 0.82", "quadrupole_coupling_eQVzz/h_MHz": {"HSE06": -0.85, "DD-PBE0": -0.85, "r²SCAN": -0.85, "PBEsol": -0.91}, "η_in_HSE06": 0.35}, {"nucleus": "⁶⁷Zn", "count": 1, "place_Å": "-0.01 0.00 2.46", "from_the_nearest_atom_with_the_most_spin_Å": 2.46, "neighbours": "4 O at 1.91 to 2.02 Å and 1 S at 2.46 Å", "spin_on_each_atom": {"HSE06": 0.04, "DD-PBE0": 0.041, "r²SCAN": 0.052, "PBEsol": 0.057}, "spin_in_its_sphere_in_HSE06": {"s": -0.008, "p": -0.007, "d": 0.047}, "isotropic_a_MHz": {"HSE06": -32.6, "DD-PBE0": -32.6, "r²SCAN": -30.1, "PBEsol": -15.5}, "axial_b_MHz": {"HSE06": 5.66, "DD-PBE0": 5.68, "r²SCAN": 6.75, "PBEsol": 6.64}, "principal_values_in_HSE06_MHz": [-39.0, -37.5, -21.3], "axis_of_b_in_HSE06": "-0.07 -0.04 1.00", "quadrupole_coupling_eQVzz/h_MHz": {"HSE06": -6.09, "DD-PBE0": -6.1, "r²SCAN": -5.16, "PBEsol": -5.3}, "η_in_HSE06": 0.06}, {"nucleus": "⁶⁹Ga", "count": 2, "place_Å": "-0.07 -2.23 -0.35", "from_the_nearest_atom_with_the_most_spin_Å": 2.25, "neighbours": "3 O at 1.82 to 1.89 Å and 1 S at 2.25 Å", "spin_on_each_atom": {"HSE06": -0.006, "DD-PBE0": -0.006, "r²SCAN": -0.006, "PBEsol": -0.003}, "spin_in_its_sphere_in_HSE06": {"s": -0.002, "p": -0.005}, "isotropic_a_MHz": {"HSE06": -36.2, "DD-PBE0": -36.0, "r²SCAN": -36.1, "PBEsol": -28.8}, "axial_b_MHz": {"HSE06": -1.14, "DD-PBE0": -1.14, "r²SCAN": -1.48, "PBEsol": -0.78}, "principal_values_in_HSE06_MHz": [-38.5, -35.6, -34.5], "axis_of_b_in_HSE06": "0.00 0.98 0.19", "quadrupole_coupling_eQVzz/h_MHz": {"HSE06": -29.0, "DD-PBE0": -29.0, "r²SCAN": -26.7, "PBEsol": -25.8}, "η_in_HSE06": 0.94}, {"nucleus": "¹⁷O", "count": 1, "place_Å": "1.71 0.99 2.14", "from_the_nearest_atom_with_the_most_spin_Å": 2.92, "neighbours": "2 Ga at 1.89 Å and 1 Zn at 2.02 Å", "spin_on_each_atom": {"HSE06": 0.036, "DD-PBE0": 0.036, "r²SCAN": 0.037, "PBEsol": 0.037}, "spin_in_its_sphere_in_HSE06": {"s": 0.002, "p": 0.032}, "isotropic_a_MHz": {"HSE06": -14.9, "DD-PBE0": -15.0, "r²SCAN": -15.3, "PBEsol": -12.7}, "core's_part_of_a_in_HSE06_MHz": 5.13, "axial_b_MHz": {"HSE06": -6.44, "DD-PBE0": -6.44, "r²SCAN": -6.44, "PBEsol": -6.04}, "principal_values_in_HSE06_MHz": [-27.8, -8.52, -8.41], "axis_of_b_in_HSE06": "0.83 0.48 0.28", "quadrupole_coupling_eQVzz/h_MHz": {"HSE06": 6.16, "DD-PBE0": 6.16, "r²SCAN": 6.18, "PBEsol": 6.13}, "η_in_HSE06": 0.29}, {"nucleus": "¹¹⁵In", "count": 1, "place_Å": "-0.07 -0.03 -3.38", "from_the_nearest_atom_with_the_most_spin_Å": 3.38, "neighbours": "6 O at 2.12 to 2.26 Å", "spin_on_each_atom": {"HSE06": -0.002, "DD-PBE0": -0.002, "r²SCAN": -0.002, "PBEsol": -0.001}, "spin_in_its_sphere_in_HSE06": {"s": -0.001, "p": -0.002}, "isotropic_a_MHz": {"HSE06": -24.6, "DD-PBE0": -24.3, "r²SCAN": -20.9, "PBEsol": -13.7}, "axial_b_MHz": {"HSE06": -0.58, "DD-PBE0": -0.59, "r²SCAN": -0.49, "PBEsol": -0.26}, "principal_values_in_HSE06_MHz": [-25.8, -24.2, -23.9], "axis_of_b_in_HSE06": "0.21 0.12 0.97", "quadrupole_coupling_eQVzz/h_MHz": {"HSE06": 168, "DD-PBE0": 168, "r²SCAN": 160, "PBEsol": 162}, "η_in_HSE06": 0.86}, {"nucleus": "¹¹⁵In", "count": 2, "place_Å": "3.27 -0.03 -3.30", "from_the_nearest_atom_with_the_most_spin_Å": 4.64, "neighbours": "6 O at 2.14 to 2.24 Å", "spin_on_each_atom": {"HSE06": 0.0, "DD-PBE0": 0.0, "r²SCAN": 0.0, "PBEsol": 0.0}, "spin_in_its_sphere_in_HSE06": {"s": -0.001, "d": 0.001}, "isotropic_a_MHz": {"HSE06": -23.9, "DD-PBE0": -23.0, "r²SCAN": -28.4, "PBEsol": -22.3}, "axial_b_MHz": {"HSE06": 0.66, "DD-PBE0": 0.67, "r²SCAN": 0.71, "PBEsol": 0.85}, "principal_values_in_HSE06_MHz": [-24.7, -24.5, -22.6], "axis_of_b_in_HSE06": "0.84 -0.26 -0.48", "quadrupole_coupling_eQVzz/h_MHz": {"HSE06": 201, "DD-PBE0": 201, "r²SCAN": 191, "PBEsol": 195}, "η_in_HSE06": 0.51}], "agreement_between_methods": {"about": "Each is against HSE06. The overlap is 1 − Σ|s − s′|/Σ(|s| + |s′|) over all atoms, and is 1 where their spins are the same. The counts and the mean are over the shells above that have a principal value of 5 MHz or more in HSE06, and the mean is of the changes' sizes, in the principal value whose axis lies nearest to that of HSE06's largest. DD-PBE0 has nearly HSE06's share of exact exchange in this host, so their agreement is little test.", "DD-PBE0": {"overlap_of_the_atoms'_spins": 1.0, "shells_with_the_same_sign_of_a": "8 of 8", "same_strongest_shell": true, "mean_change_in_the_largest_principal_value_percent": 1}, "r²SCAN": {"overlap_of_the_atoms'_spins": 0.91, "shells_with_the_same_sign_of_a": "8 of 8", "same_strongest_shell": true, "mean_change_in_the_largest_principal_value_percent": 6}, "PBEsol": {"overlap_of_the_atoms'_spins": 0.85, "shells_with_the_same_sign_of_a": "8 of 8", "same_strongest_shell": true, "mean_change_in_the_largest_principal_value_percent": 22}}, "host_crystal": {"space_group": "P2/m", "primitive_cell_Å": ["6.6346 0.0248 0.0275", "-1.6479 2.8543 0.0000", "1.6985 0.9806 8.6074"], "supercell_matrix": [[-2, -3, 1], [0, 3, -1], [-1, -3, -1]], "nearest_image_Å": 13.2}, "run_times": ["a rough start in PBEsol or PBEsol+U, an HSE06 relaxation, and the couplings in HSE06 and then in the three other methods, in VASP (168 atoms): 7,141 s on 32 vCPUs (Intel Xeon)."]}